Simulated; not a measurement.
{"formula": "GdYC2I2", "space_group": "Cm", "property": "relaxed structure and formation energy", "method": {"name": "r²SCAN+rVV10", "program": "dft", "known_error": "On layered crystals in our tests, it missed measured formation enthalpies by 0.08 eV per atom and volumes by 1.9% on average. Its competing phases and elements may have used any of our builds. Put on one zero, their energies agreed within 0.13 meV per atom in nine of ten, but about one magnetic run in fifty ended in another state."}, "notes": ["A learned potential took the relaxation's first steps, and DFT finished it. No distortion of lower symmetry was looked for, except any that an order of spins or orbitals brings, so the crystal may be unstable against one.", "The values with spin–orbit coupling rest on a further run, with no atom moved and the spins started along c. All the others leave it out.", "The hull is built from a list of measured and predicted phases of these elements, in the same method. Most of those were relaxed by a learned potential and then loosely by DFT, which in a few left the potential's cell as it was.", "In our tests the cohesive energies of 22 transition metals missed by 0.4 eV per atom on average, and a compound carries its elements' errors in proportion.", "The states at the Fermi level are averaged over about 0.1 eV.", "A label such as C1 counts that element's sites, in the structure's order.", "Our list of phases has no other structure of this formula, so none was compared.", "Without a U, r²SCAN+rVV10 can turn an insulating oxide or halide with moments into a metal."], "caution": "Some of these results are doubtful; see the notes after them.", "values": {"formation_energy_eV_per_atom": -1.05, "energy_above_hull_meV_per_atom": 0, "cohesive_energy_eV_per_atom": 5.54, "band_gap_eV": 0.0, "states_at_fermi_level_per_eV_per_atom": 0.27, "unenhanced_sommerfeld_coefficient_mJ_per_K2_per_mol_of_atoms": 0.64, "density_g_per_cm3": 5.84, "volume_Å3_per_atom": 24.85, "magnetic_order": "antiferromagnetic", "kind_of_order_is_decided_in_this_method": true, "net_moment_μB_per_formula_unit": 0.0, "formation_energy_with_spin_orbit_eV_per_atom": -1.042, "band_gap_with_spin_orbit_eV": 0.0, "states_at_fermi_level_with_spin_orbit_per_eV_per_atom": 0.27, "dimensions_of_bonding": 2, "is_polar": true, "nearest_neighbours_Å": {"C–C": 1.32, "Y–C": 2.34, "Gd–C": 2.37, "Y–I": 3.09, "Gd–I": 3.11}, "neighbours": {"Gd": "5 C (1 at 2.37, 2 at 2.65 and 2 at 2.72 Å), 3 I (2 at 3.11 and 1 at 3.24 Å) and 1 Y at 3.38 Å", "Y": "5 C (1 at 2.34, 2 at 2.61 and 2 at 2.70 Å), 3 I (2 at 3.09 and 1 at 3.23 Å) and 1 Gd at 3.38 Å", "C1": "1 C at 1.32 Å, 3 Y (1 at 2.34 and 2 at 2.70 Å) and 2 Gd at 2.65 Å", "C2": "1 C at 1.32 Å, 3 Gd (1 at 2.37 and 2 at 2.72 Å) and 2 Y at 2.61 Å", "I1": "3 Gd (2 at 3.11 and 1 at 3.24 Å)", "I2": "3 Y (2 at 3.09 and 1 at 3.23 Å)"}, "shortest_distances_of_other_pairs_Å": {"Gd–Gd": 3.91, "Y–Y": 3.91}, "lowest_mixture_of_other_formulas": [{"formula": "GdCI", "space_group": "C2/m", "share_of_atoms": 0.5, "formation_energy_eV_per_atom": -1.036, "structure_is_by_analogy": true}, {"formula": "YCI", "space_group": "C2/m", "share_of_atoms": 0.5, "formation_energy_eV_per_atom": -1.062, "structure_is_from": "the Materials Project"}], "energy_above_that_mixture_meV_per_atom": -1}, "structure": {"cell": {"a": 7.276, "b": 3.914, "c": 10.493, "beta": 93.7}, "sites": [["Gd", "2a", 0, 0, 0], ["Y", "2a", 0.2899, 0, 0.2655], ["C", "2a", 0.5687, 0, 0.166], ["C", "2a", 0.7218, 0, 0.1048], ["I", "2a", 0.3185, 0, 0.7983], ["I", "2a", 0.9704, 0, 0.4648]], "relaxed_in": "r²SCAN+rVV10", "before_relaxation": {"source": "a calculated one from the Open Quantum Materials Database", "space_group": "Cm", "cell": {"a": 7.364, "b": 3.925, "c": 11.315, "beta": 93.35}, "sites": [["Gd", "2a", 0, 0, 0], ["Y", "2a", 0.2908, 0, 0.245], ["C", "2a", 0.5673, 0, 0.1514], ["C", "2a", 0.7214, 0, 0.0963], ["I", "2a", 0.3209, 0, 0.8128], ["I", "2a", 0.9686, 0, 0.4315]]}}, "notes_on_the_results": {"notes": ["Through its 5 C and 3 I, Gd shares faces with 2 Gd and 1 Y, and edges with 4 Gd and 4 Y. Through its 5 C and 3 I, Y shares faces with 1 Gd and 2 Y, and edges with 4 Gd and 4 Y.", "The strongest bonds, judged by their lengths, form layers, and the shortest contact between those is I–I at 4.19 Å.", "The formation energy is relative to ferromagnetic hcp Gd, hcp Y (ferromagnetic in r²SCAN+rVV10, unlike the real metal; the moments lower that metal by about 40 meV per Y atom), graphite and solid I₂.", "It has no gap, as the valence and conduction bands overlap, by at least 0.42 eV.", "With spin–orbit coupling it has no gap, as the valence and conduction bands overlap by at least 0.45 eV. Without it there is none, as they overlap by at least 0.42 eV. The two overlaps come from different k-points, so a change in them needn't all be the coupling's.", "r²SCAN+rVV10 can choose the wrong magnetic order in a metal."]}, "run_times": {"relaxation_and_ground_state": ["The learned potential PET-OMat, first guess at the structure, which DFT may not use (6 atoms): 6 s on 4 vCPUs (AMD EPYC).", "r²SCAN+rVV10 single point (6 atoms, 60 k-points, spin-polarised): 25 s on 4 vCPUs (Intel Xeon).", "r²SCAN+rVV10 single point, 18 runs (spin-polarised, light settings): from 8 s (6 atoms, 225 k-points) to 51 s (24 atoms, 75 k-points) on 16 vCPUs (Intel Xeon), summing to 6.2 min.", "r²SCAN+rVV10 relaxation, 5 runs (spin-polarised): from 27 s (6 atoms, 240 k-points, 6 steps) to 97 s (12 atoms, 294 k-points, 3 steps) on 16 vCPUs (Intel Xeon), summing to 4.5 min.", "r²SCAN+rVV10 single point with band energies, 3 runs (12 atoms, 294 k-points, spin-polarised): from 36 s (bands at 30 k-points) to 80 s (bands at 232 k-points) on 16 vCPUs (Intel Xeon), summing to 2.6 min.", "r²SCAN+rVV10 single point with density of states (12 atoms, 72 k-points, 576-point k-mesh for the density of states, spin-polarised): 44 s on 16 vCPUs (Intel Xeon).", "r²SCAN+rVV10+SOC single point with density of states (12 atoms, 72 k-points, 576-point k-mesh for the density of states): 94 s on 16 vCPUs (Intel Xeon).", "r²SCAN+rVV10+SOC single point with band energies (12 atoms, 72 k-points, bands at 14 k-points): 49 s on 16 vCPUs (Intel Xeon).", "Together these used 4.4 vCPU-hours."]}}